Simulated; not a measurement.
{"material": "amorphous SiO₂/largely crystalline HfO₂ with an oxide layer of 75% Rb and 25% U", "family": "dipole layers between amorphous silica and largely crystalline hafnia", "design": {"dopant": "Rb", "codopant": "U", "share": 25}, "added_cations_1e14_per_cm2": {"Rb": 5.44, "U": 1.81}, "method": "Learned potentials made this structure. NEP89 quenched the two films, and PET-MAD relaxed them, and then, with every mass set to 25 u, melted the middle of the stack at 5000 K, held it at 3200 K for 4.5 ps, cooled it to 1400 K in 9 ps and then to 100 K, and relaxed it. r²SCAN at 500 eV (PAW, Γ point, dipole correction) then relaxed it for up to 12 steps, towards 0.12 eV/Å. Atoms tagged 0 stayed where the potentials put them, and those tagged 2 moved as one body. The undoped stacks' and crystalline oxides' values were calculated beforehand in the DFT code, with the same PAW files. A threshold shift is the vacuum step of a blank, which is the same stack with a layer of HfO₂, less this stack's.", "check_against_measurements": "This method missed its check: for six elements, differences between mean shifts were 0.32 V off, where 0.25 was allowed and predicting no change gives 0.44. That supports a large change's direction, and not its size. The other quantities are unchecked. No measured shift was compared for Rb. No measured shift was compared for U.", "limits": "There is no silicon channel, gate metal or fixed charge, and the layer was put at the interface by hand. The potentials have no explicit long-range electrostatics. PET-MAD's energies favour large dipoles more than r²SCAN's do, so it probably exaggerates differences between layers. The slab's free faces can set its gap. The melt's height is fixed by an assumed volume for each oxide, which the added thickness mostly repeats.", "note": "This is one small glass. Its step scatters from glass to glass by 0.6 to 1.2 V, depending on the layer, so only the mean of many is a prediction. A state's shares are as the DFT code divides it among the atoms, and another division would give other shares.", "zero_of_the_shifts": "The blank only adds HfO₂ to HfO₂, which should shift nothing, yet its vacuum step lies 0.26 ± 0.05 V from that of the stack with no layer, for an unknown cause. So the zero of these shifts is unsure by about that much, and those from the blank were mostly more negative than the measured ones.", "threshold_shift_of_all_cells_V": {"mean": -1.321, "standard_error": 0.109, "cells": 113, "mean_from_the_stack_with_no_layer": -1.048}, "r2SCAN": {"vacuum_step_hafnia_less_silica_eV": -0.478, "slab_gap_eV": 1.445, "highest_filled_state_shares": {"O": 0.92, "Si": 0.0, "Hf": 0.05, "U": 0.0, "Rb": 0.03}, "lowest_empty_state_shares": {"O": 0.07, "Si": 0.0, "Hf": 0.0, "U": 0.92, "Rb": 0.0}, "threshold_shift_V": -1.166, "largest_force_left_eV_per_angstrom": 0.092, "dopants": {"Rb": {"effective_coordination_number": 4.89, "oxygen_bond_angstrom": 2.882, "share_of_its_oxygens_on_Si": 0.5, "share_of_its_oxygens_on_Hf": 0.42}, "U": {"effective_coordination_number": 4.91, "oxygen_bond_angstrom": 2.069, "share_of_its_oxygens_on_Si": 0.31, "share_of_its_oxygens_on_Hf": 0.54}}, "Si_O_Si_bridges": 46, "oxygens_on_one_Si": 5, "O_O_bonds": 0}, "structure_from_the_learned_potentials": {"cell_angstrom": [10.5, 10.5, 30.0], "elements": "O O O O O O Si Si Si O O O Si O Si Si Si Si O O O O O Si O O O Si O O Si O O O Si O O O Si O O Si O O O O O Si Si O Si O O O O O Si O O Si O Si O Si Si Si O O Si O O O O Hf Hf O Hf Hf O O Hf O O O Hf O O O O O O O Hf O Hf O O O O O Hf Hf O O O Hf Hf Hf O Hf O Hf O O O Hf O Hf O O O O O Hf O O O O O Hf O O Hf O Hf O O O Hf O O Hf Hf O O O U O O O O Rb O Rb Rb Rb Rb O Rb U O", "tags": "11001100000011010001100001110101101101101100000100001011100001010101011112222112122221212122212121222122211211112112121221211112221211111111221211111111111111111", "positions_angstrom": [[7.654, 1.538, 18.851], [3.175, 5.602, 10.801], [2.245, 6.961, 6.122], [9.739, 0.756, 5.335], [0.86, 1.111, 11.228], [6.372, 10.284, 10.685], [4.377, 3.445, 6.903], [8.325, 4.834, 6.684], [2.793, 5.748, 7.05], [3.972, 4.904, 6.271], [1.731, 2.239, 8.974], [9.006, 8.667, 5.663], [6.371, 2.107, 14.899], [3.87, 0.02, 9.96], [6.05, 4.673, 8.912], [5.901, 0.742, 12.074], [5.438, 9.182, 6.74], [8.047, 7.608, 6.46], [8.058, 1.578, 7.106], [2.29, 3.269, 11.444], [4.091, 8.001, 10.621], [2.16, 9.079, 7.873], [0.265, 2.458, 6.912], [9.608, 6.411, 8.695], [4.755, 3.789, 8.464], [6.893, 3.729, 9.913], [5.069, 3.126, 14.968], [0.73, 9.977, 11.466], [3.973, 8.956, 6.064], [8.842, 4.77, 12.603], [6.451, 1.424, 6.984], [7.396, 1.757, 11.772], [6.29, 4.176, 12.326], [10.213, 9.863, 7.542], [9.985, 4.87, 11.407], [10.334, 3.456, 10.65], [1.187, 9.284, 5.465], [5.561, 6.042, 9.629], [2.443, 4.799, 11.995], [9.506, 5.06, 7.796], [9.468, 5.972, 10.274], [7.404, 4.516, 13.451], [5.422, 9.258, 8.383], [1.712, 4.614, 7.522], [3.032, 2.526, 6.79], [6.487, 8.022, 6.333], [5.645, 2.652, 6.272], [4.015, 6.58, 9.847], [9.346, 2.083, 6.246], [3.34, 6.514, 8.363], [2.411, 8.58, 6.337], [6.914, 4.845, 7.531], [6.116, 0.955, 13.755], [8.411, 7.38, 8.069], [0.414, 9.396, 9.983], [10.136, 9.61, 12.516], [1.207, 2.506, 10.516], [0.404, 7.352, 8.466], [8.251, 6.157, 5.747], [1.647, 2.975, 7.544], [6.047, 0.08, 6.18], [3.711, 9.484, 11.214], [5.942, 1.275, 8.517], [6.434, 2.96, 11.265], [10.173, 9.781, 5.922], [5.407, 0.022, 9.394], [8.738, 3.546, 5.762], [7.607, 3.15, 14.388], [0.667, 8.96, 8.486], [5.078, 2.035, 11.362], [2.236, 9.446, 11.856], [6.691, 1.477, 16.316], [3.903, 6.842, 15.294], [2.075, 4.464, 23.132], [9.072, 4.458, 23.138], [0.323, 0.323, 22.841], [0.328, 7.048, 24.234], [7.405, 2.849, 20.481], [7.25, 4.245, 19.04], [7.326, 5.573, 22.854], [8.864, 5.639, 19.023], [7.326, 0.324, 22.847], [5.577, 5.904, 24.665], [0.307, 3.044, 22.65], [3.824, 1.795, 24.233], [5.503, 6.914, 20.69], [2.073, 0.655, 24.651], [1.993, 9.502, 20.956], [5.572, 3.092, 24.618], [2.759, 4.17, 16.23], [2.083, 8.348, 24.597], [3.842, 8.297, 22.645], [0.319, 1.796, 24.233], [4.429, 1.878, 18.256], [3.833, 7.05, 24.233], [2.105, 6.993, 20.959], [9.078, 8.345, 24.611], [2.097, 1.045, 17.265], [2.079, 5.908, 24.657], [2.066, 3.094, 24.6], [5.578, 9.709, 23.129], [0.294, 7.987, 20.552], [9.074, 0.65, 24.658], [3.827, 0.324, 22.839], [5.583, 8.346, 24.608], [7.188, 8.103, 20.502], [5.531, 5.517, 19.138], [5.578, 4.459, 23.141], [9.296, 4.181, 20.654], [0.37, 2.832, 20.473], [1.104, 3.819, 18.684], [1.88, 0.077, 19.054], [5.569, 0.649, 24.656], [0.426, 6.462, 19.102], [3.714, 9.676, 18.999], [7.322, 1.796, 24.24], [5.704, 1.618, 20.474], [9.074, 9.709, 23.131], [9.074, 1.682, 20.967], [9.081, 5.902, 24.662], [3.832, 3.045, 22.652], [7.457, 9.507, 18.976], [3.83, 5.572, 22.848], [2.649, 2.902, 17.685], [2.353, 1.738, 20.173], [5.568, 9.411, 20.974], [5.563, 9.643, 17.056], [9.065, 3.093, 24.616], [7.32, 3.042, 22.655], [2.076, 9.714, 23.125], [9.084, 9.444, 21.073], [0.324, 5.57, 22.848], [3.842, 8.226, 20.485], [3.704, 6.718, 18.963], [2.148, 5.545, 19.57], [8.97, 7.021, 20.631], [2.011, 4.171, 21.078], [7.148, 6.798, 18.843], [4.073, 2.755, 20.59], [5.582, 4.196, 20.973], [0.322, 8.295, 22.648], [7.33, 7.05, 24.24], [9.09, 0.214, 19.552], [7.332, 8.294, 22.65], [0.131, 1.392, 19.031], [6.745, 5.678, 14.32], [5.79, 0.392, 18.399], [0.209, 9.333, 18.975], [4.687, 10.037, 12.403], [0.872, 5.359, 12.114], [5.363, 5.274, 17.027], [9.572, 1.544, 13.33], [3.758, 4.132, 19.096], [7.327, 7.541, 16.237], [9.087, 2.905, 16.841], [3.637, 9.916, 15.013], [0.931, 6.406, 16.019], [9.176, 5.59, 17.168], [7.96, 8.147, 11.528], [4.498, 5.085, 15.199], [3.225, 4.929, 13.383]]}, "structure_after_r2SCAN": {"cell_angstrom": [10.5, 10.5, 30.0], "elements": "O O O O O O Si Si Si O O O Si O Si Si Si Si O O O O O Si O O O Si O O Si O O O Si O O O Si O O Si O O O O O Si Si O Si O O O O O Si O O Si O Si O Si Si Si O O Si O O O O Hf Hf O Hf Hf O O Hf O O O Hf O O O O O O O Hf O Hf O O O O O Hf Hf O O O Hf Hf Hf O Hf O Hf O O O Hf O Hf O O O O O Hf O O O O O Hf O O Hf O Hf O O O Hf O O Hf Hf O O O U O O O O Rb O Rb Rb Rb Rb O Rb U O", "tags": "11001100000011010001100001110101101101101100000100001011100001010101011112222112122221212122212121222122211211112112121221211112221211111111221211111111111111111", "positions_angstrom": [[8.086, 1.927, 18.528], [3.245, 5.552, 10.713], [2.245, 6.961, 6.122], [9.739, 0.756, 5.335], [0.868, 1.111, 11.258], [6.401, 10.31, 10.683], [4.377, 3.445, 6.903], [8.325, 4.834, 6.684], [2.793, 5.748, 7.05], [3.972, 4.904, 6.271], [1.731, 2.239, 8.974], [9.006, 8.667, 5.663], [6.462, 2.287, 14.818], [3.897, 0.027, 9.979], [6.05, 4.673, 8.912], [5.935, 0.792, 12.065], [5.438, 9.182, 6.74], [8.047, 7.608, 6.46], [8.058, 1.578, 7.106], [2.333, 3.247, 11.446], [4.117, 8.002, 10.636], [2.16, 9.079, 7.873], [0.265, 2.458, 6.912], [9.608, 6.411, 8.695], [4.755, 3.789, 8.464], [6.932, 3.723, 9.865], [5.183, 3.297, 14.952], [0.761, 9.969, 11.474], [3.973, 8.956, 6.064], [8.989, 4.782, 12.533], [6.451, 1.424, 6.984], [7.456, 1.778, 11.732], [6.386, 4.24, 12.248], [10.213, 9.863, 7.542], [10.088, 4.889, 11.339], [10.404, 3.478, 10.587], [1.187, 9.284, 5.465], [5.598, 6.065, 9.604], [2.524, 4.794, 11.929], [9.506, 5.06, 7.796], [9.499, 5.995, 10.264], [7.544, 4.619, 13.317], [5.422, 9.258, 8.383], [1.712, 4.614, 7.522], [3.032, 2.526, 6.79], [6.487, 8.022, 6.333], [5.645, 2.652, 6.272], [4.053, 6.599, 9.823], [9.346, 2.083, 6.246], [3.34, 6.514, 8.363], [2.411, 8.58, 6.337], [6.914, 4.845, 7.531], [6.165, 1.078, 13.729], [8.411, 7.38, 8.069], [0.449, 9.414, 9.981], [10.171, 9.554, 12.518], [1.243, 2.49, 10.52], [0.404, 7.352, 8.466], [8.251, 6.157, 5.747], [1.647, 2.975, 7.544], [6.047, 0.08, 6.18], [3.75, 9.493, 11.238], [5.942, 1.275, 8.517], [6.497, 2.978, 11.233], [10.173, 9.781, 5.922], [5.425, 0.022, 9.397], [8.738, 3.546, 5.762], [7.706, 3.288, 14.275], [0.667, 8.96, 8.486], [5.125, 2.089, 11.354], [2.269, 9.454, 11.864], [6.935, 1.683, 16.202], [4.231, 7.162, 14.842], [2.56, 4.918, 22.725], [9.557, 4.912, 22.732], [0.808, 0.777, 22.434], [0.814, 7.502, 23.827], [7.889, 3.282, 20.098], [7.726, 4.652, 18.621], [7.811, 6.027, 22.447], [9.344, 6.065, 18.603], [7.811, 0.778, 22.441], [6.063, 6.358, 24.258], [0.793, 3.498, 22.243], [4.31, 2.249, 23.826], [5.984, 7.34, 20.333], [2.558, 1.109, 24.244], [2.459, 9.938, 20.562], [6.057, 3.546, 24.211], [3.097, 4.736, 16.046], [2.568, 8.802, 24.19], [4.327, 8.751, 22.238], [0.805, 2.25, 23.826], [4.821, 2.214, 18.067], [4.318, 7.504, 23.826], [2.579, 7.421, 20.529], [9.564, 8.799, 24.204], [2.54, 1.456, 16.882], [2.564, 6.362, 24.25], [2.552, 3.548, 24.193], [6.064, 10.163, 22.722], [0.761, 8.408, 20.153], [9.56, 1.104, 24.251], [4.313, 0.778, 22.432], [6.068, 8.8, 24.201], [7.687, 8.502, 20.11], [6.001, 5.935, 18.794], [6.063, 4.913, 22.734], [9.759, 4.614, 20.235], [0.848, 3.273, 20.094], [1.554, 4.224, 18.315], [2.32, 0.508, 18.704], [6.055, 1.103, 24.249], [0.874, 6.886, 18.706], [4.12, 10.06, 18.602], [7.808, 2.25, 23.834], [6.193, 2.034, 20.181], [9.559, 10.163, 22.724], [9.56, 2.114, 20.605], [9.566, 6.356, 24.255], [4.318, 3.499, 22.245], [7.983, 9.894, 18.598], [4.315, 6.026, 22.442], [3.104, 3.285, 17.369], [2.785, 2.186, 19.806], [6.049, 9.867, 20.469], [6.016, 9.892, 16.907], [9.551, 3.547, 24.209], [7.806, 3.496, 22.248], [2.562, 10.167, 22.718], [9.573, 9.858, 20.68], [0.81, 6.024, 22.441], [4.299, 8.618, 20.085], [4.206, 7.134, 18.578], [2.605, 5.975, 19.125], [9.444, 7.429, 20.238], [2.481, 4.639, 20.667], [7.61, 7.202, 18.451], [4.555, 3.166, 20.186], [6.058, 4.626, 20.558], [0.808, 8.749, 22.241], [7.816, 7.503, 23.833], [9.564, 0.654, 19.192], [7.817, 8.748, 22.243], [0.586, 1.827, 18.64], [6.977, 5.904, 14.054], [6.223, 0.692, 18.208], [0.679, 9.764, 18.591], [4.736, 10.08, 12.408], [0.968, 5.396, 12.034], [5.738, 5.687, 16.667], [9.587, 1.472, 13.414], [4.228, 4.545, 18.702], [7.713, 7.902, 15.853], [9.398, 3.313, 16.528], [3.879, 10.044, 15.123], [1.14, 6.566, 15.024], [9.617, 5.985, 16.734], [7.893, 8.111, 11.533], [4.779, 5.388, 14.936], [3.294, 5.006, 13.295]]}, "run_times": ["melt and quench of 2 cells with the learned potential PET-MAD, 64 runs (161 atoms): 2,244 to 7,553 s each on 4 vCPUs (AMD EPYC, Intel Xeon).", "r²SCAN relaxation, 122 runs (161 atoms): 326 to 2,683 s each on 16 vCPUs (AMD EPYC, Intel Xeon).", "HSE06 single point, 2 runs (161 atoms): 611 to 837 s each on 16 vCPUs (AMD EPYC)."]}